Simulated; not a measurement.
{"formula": "CsRb2AsBr6", "space_group": "P2_1/c", "property": "relaxed structure and formation energy", "method": {"name": "r²SCAN+rVV10", "program": "dft"}, "notes": ["A learned potential took the relaxation's first steps, and DFT finished it. No distortion of lower symmetry was looked for, except any that an order of spins or orbitals brings, so the crystal may be unstable against one.", "The hull is built from a list of measured and predicted phases of these elements, in the same method. Most of those were relaxed by a learned potential and then loosely by DFT, which in a few left the potential's cell as it was.", "A label such as Br1 counts that element's sites, in the structure's order.", "The formation energy is relative to bcc Cs, bcc Rb, grey As and solid Br₂.", "The gap of a halide in r²SCAN+rVV10 is typically 25 to 35% too narrow, by our tests."], "values": {"formation_energy_eV_per_atom": -1.383, "energy_above_hull_meV_per_atom": 68, "cohesive_energy_eV_per_atom": 2.82, "band_gap_eV": 3.34, "gap_is_direct": true, "least_direct_gap_eV": 3.34, "density_g_per_cm3": 3.8, "volume_Å3_per_atom": 37.48, "magnetic_order": "none", "dimensions_of_bonding": 3, "is_polar": false, "nearest_neighbours_Å": {"As–Br": 2.65, "Rb–Br": 3.34, "Cs–Br": 3.47}, "neighbours": {"Cs": "6 Br (2 at 3.47, 2 at 3.48 and 2 at 3.63 Å) [CsBr₆ octahedron, angles 77 to 103°]", "Rb": "7 Br at 3.34 to 3.70 Å [1 more Br at 4.39 Å]", "As": "6 Br (2 at 2.65, 2 at 2.66 and 2 at 2.68 Å) [AsBr₆ octahedron]", "Br1": "1 As at 2.65 Å, 2 Rb at 3.34 and 3.36 Å and 1 Cs at 3.48 Å", "Br2": "1 As at 2.66 Å, 3 Rb (1 at 3.41, 1 at 3.65 and 1 at 3.70 Å) and 1 Cs at 3.47 Å", "Br3": "1 As at 2.68 Å, 2 Rb at 3.46 and 3.51 Å and 1 Cs at 3.63 Å"}, "lowest_mixture_of_other_formulas": [{"formula": "Cs3As2Br9", "space_group": "P-3m1", "share_of_atoms": 0.467, "formation_energy_eV_per_atom": -1.241, "structure_is_by_analogy": true}, {"formula": "RbBr", "space_group": "Pm-3m", "share_of_atoms": 0.3, "formation_energy_eV_per_atom": -1.985, "structure_is_from": "the Materials Project"}, {"formula": "Rb3As2Br9", "space_group": "P6_3/mmc", "share_of_atoms": 0.233, "formation_energy_eV_per_atom": -1.183, "structure_is_from": "Alexandria"}], "energy_above_that_mixture_meV_per_atom": 68}, "structure": {"cell": {"a": 7.818, "b": 8.708, "c": 14.041, "beta": 128.37}, "sites": [["Cs", "2a", 0, 0, 0], ["Rb", "4e", 0.2811, 0.0843, 0.7426], ["As", "2d", 0.5, 0, 0.5], ["Br", "4e", 0.1357, 0.074, 0.2834], ["Br", "4e", 0.2678, 0.6571, 0.0467], ["Br", "4e", 0.4543, 0.2444, 0.0889]], "relaxed_in": "r²SCAN+rVV10", "before_relaxation": {"source": "a calculated one from the Alexandria database", "space_group": "P2_1/c", "cell": {"a": 8.143, "b": 8.636, "c": 14.168, "beta": 124.46}, "sites": [["Cs", "2a", 0, 0, 0], ["Rb", "4e", 0.2811, 0.0785, 0.7519], ["As", "2d", 0.5, 0, 0.5], ["Br", "4e", 0.1646, 0.049, 0.2916], ["Br", "4e", 0.2942, 0.6656, 0.0596], ["Br", "4e", 0.4243, 0.2392, 0.0742]]}}, "notes_on_the_results": {"notes": ["The RbBr in the mixture lies 3 meV per atom below its usual form, which is in space group Fm-3m (COD 9009737).", "Another structure of this formula, one from the Materials Project in space group Fm-3m, lies 82 meV per atom above the crystal.", "No moments survive from a start with parallel spins.", "The band gap is direct, at the zone-boundary point k = (0.5, 0, −1). The valence bands are as high at the zone-boundary point k = (0, 0.5, 0.5), to within 0.01 eV. Here k is in the reciprocal axes of the conventional cell."], "on_the_method": {"known_error": "On compounds with a large volume per atom in our tests, it missed measured formation enthalpies by 0.06 eV per atom and volumes by 1.7% on average. Its competing phases and elements may have used any of our builds. Put on one zero, their energies agreed within 0.13 meV per atom in nine of ten, but about one magnetic run in fifty ended in another state."}}, "run_times": {"relaxation_and_ground_state": ["The learned potential PET-MAD, first guess at the structure, which DFT may not use (20 atoms): 12 s on 4 vCPUs (AMD EPYC).", "r²SCAN+rVV10 single point (20 atoms, 12 k-points, spin-polarised): 13 s on 16 vCPUs (Intel Xeon).", "r²SCAN+rVV10 relaxation, 3 runs (20 atoms): from 4 s (12 k-points, 2 steps) to 13 s (12 k-points, 7 steps) on 16 vCPUs, summing to 25 s.", "r²SCAN+rVV10 single point with band energies, 2 runs (20 atoms, 12 k-points): 14 s (bands at 38 k-points) and 23 s (bands at 60 k-points) on 16 vCPUs (Intel Xeon).", "Together these used 21 vCPU-minutes."]}}